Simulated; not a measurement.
{"formula": "Sc5Si3", "space_group": "P6_3/mcm", "property": "surface energy and work function", "of": {"face": "(1 0 -1 1)", "terminations": ["2 Sc, with Si at 0.64 Å beneath it as cut", "Si, with Sc at 0.10 Å beneath it as cut"]}, "method": {"name": "r²SCAN on a slab", "program": "dft", "known_error": "In our r²SCAN tests, work functions were 0.2 eV too low on average and up to 0.7 (37 faces of 16 crystals), and five elements' mean surface energies within 21% of measurement; compounds' are untested."}, "notes": ["The surface stress is rough: in our test on one face of a metal, it went from 0.8 to 1.9 N/m with the mesh and the thickness.", "The cut breaks 25.4 Sc–Sc (2.92 to 3.49 Å) and 24.0 Sc–Si (2.72 to 3.15 Å) bonds per nm², for the two new faces together.", "The slab's two sides differ, so its energy and stress are their means, and any pair of numbers is in the order of the terminations.", "The slab is bare and stoichiometric. A learned potential (PET-OMat) chose its cut and starting positions, from which r²SCAN relaxed it, with its middle held. A reconstruction may have been missed, and no other thickness was tried."], "caution": "The crystal's structure or ground state is in some doubt; see the notes after the results.", "values": {"mean_surface_energy_J_per_m2": 1.67, "work_function_eV": [3.11, 3.4], "mean_tensile_surface_stress_averaged_over_directions_N_per_m": 0.8, "outer_atoms_move_out_from_slab_middle_A": [{"Sc": -0.28}, {"Si": -0.5}]}, "structure": {"cell": {"a": 7.888, "c": 5.834}, "sites": [["Sc", "4d", "1/3", "2/3", 0], ["Sc", "6g", 0.242, 0, 0.25], ["Si", "6g", 0.6057, 0, 0.25]], "relaxed_in": "r²SCAN", "starting_structure": "a calculated one from the Materials Project", "slab": {"atoms": 48, "thickness_A": 13.3, "surface_cell": {"a": 7.89, "b": 9.81, "gamma": 66.3}}}, "ground_state": {"method": "r²SCAN", "program": "dft", "energy_above_hull_meV_per_atom": 0, "magnetic_order": "none"}, "notes_on_the_results": {"notes": ["Relaxing forms new Si–Si bonds of 2.53 Å.", "Another cut of this face gives 1.66 J/m².", "Another cut of this face gives 1.65 J/m².", "The remaining notes are on the crystal's structure and ground state.", "Learned potentials relaxed some other structures of this formula and put them higher, and DFT didn't calculate them, so one may still be lower."]}, "run_times": {"this_property": ["The learned potential PET-OMat, first guess at the structure, which DFT may not use (16 atoms): 9 s on 4 vCPUs (Intel Xeon).", "The learned potential PET-OMat, screening and relaxations of candidate slabs, 3 runs (at most 112 atoms): from 62 s (1 face) to 4.8 min (12 faces) on 16 vCPUs (AMD EPYC), summing to 7.4 min.", "r²SCAN relaxation in a fixed cell, 6 runs (cell with vacuum): from 81 s (32 atoms, 25 k-points, 4 steps) to 43 min (96 atoms, 12 k-points, 8 steps) on 16 vCPUs, summing to 73 min.", "r²SCAN single point, 10 runs: from 11 s (16 atoms, 588 k-points) to 19 min (96 atoms, 24 k-points, cell with vacuum) on 16 vCPUs (Intel Xeon), summing to 31 min.", "Together these used 30 vCPU-hours.", "These runs were for 6 cuts of its faces together."]}}